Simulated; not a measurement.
{"formula": "Ni3Rh", "space_group": "I4/mmm", "property": "magnetic ground state among collinear orders", "method": {"name": "r²SCAN", "program": "dft", "known_error": "On metals of V to Ni other than oxides and halides in our tests, it told rightly whether a magnet has a net moment or is an antiferromagnet in 82 of 96, made strong magnets' net moments 14% too large on average, and gave moments to 13 of 22 that have no magnetic order. Its competing phases and elements may have used any of our builds. Put on one zero, their energies agreed within 0.13 meV per atom in nine of ten, but about one magnetic run in fifty ended in another state."}, "notes": ["The moments are spins alone, and a site's is that within a sphere whose radius is about 0.4 of its atom's shortest bond.", "A label such as Ni1 counts that element's sites, in the structure's order.", "Moments that are too large can reverse the polarisation's sign, as they do in iron.", "In our tests r²SCAN made most magnetic metals' net moments too large, a few by over half. A weak moment can be several times too large, and even a large one may not be real."], "caution": "Some of these results are doubtful; see the notes after them.", "values": {"magnetic_order": "ferromagnetic", "kind_of_order_is_decided_in_this_method": true, "net_moment_μB_per_formula_unit": 3.33, "magnetisation_T": 0.84, "site_moments_μB": {"Ni1": 0.9, "Ni2": 0.91, "Rh": 0.86}, "spin_polarisation_at_fermi_level_percent": -67, "list_of_orders": [{"order": "parallel spins", "energy_meV_per_magnetic_atom": 0}, {"order": "spins opposed in all of the Ni2–Ni2 pairs at 2.53 Å and 1/3 at 3.58 Å (0.7 μB on only 2/3 of the Ni and no moment on Rh)", "energy_meV_per_magnetic_atom": 78}, {"order": "spins opposed in none of the Ni2–Ni2 pairs at 2.53 Å and 1/3 at 3.58 Å (0.7 μB on only 2/3 of the Ni and no moment on Rh)", "energy_meV_per_magnetic_atom": 79}, {"order": "spins opposed in half of the Ni2–Ni2 pairs at 2.53 Å and all at 3.58 Å (0.5 μB on only 2/3 of the Ni and no moment on Rh)", "energy_meV_per_magnetic_atom": 86}]}, "structure": {"cell": {"a": 3.582, "c": 7.177}, "sites": [["Ni", "2a", 0, 0, 0], ["Ni", "4d", 0, 0.5, 0.25], ["Rh", "2b", 0, 0, 0.5]], "relaxed_in": "r²SCAN", "starting_structure": "a calculated one from the Alexandria database"}, "ground_state": {"method": "r²SCAN", "program": "dft", "energy_above_hull_meV_per_atom": 2}, "notes_on_the_results": {"notes": ["By their coarse meshes of k-points, the list's energies can be several meV off.", "The polarisation is averaged over about 0.1 eV, and is negative since it favours the minority spin.", "This is the lowest state found from 15 collinear starts. The list's distances and energies, per Ni or Rh atom, are from rougher runs with fewer k-points, on the structure relaxed from parallel spins. With the two compared states relaxed and with the full k-points, the best other state lies 78 meV per Ni or Rh atom higher. The list leaves out further states, from +89 up.", "The ground state leaves out spin–orbit coupling, which is strong on Rh, and can change or remove the moments, and with them the order and any gap."]}}